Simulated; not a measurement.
{"formula": "CaAl2(CO3)2(OH)4·4H2O", "space_group": "P-1", "property": "refractive index and optical absorption", "method": {"name": "r²SCAN+rVV10 by independent particles, moved to HSE06's gap, without excitons, local fields, phonons or spin–orbit coupling", "program": "dft", "known_error": "In our tests on 54 crystals with direct gaps over 1.2 eV, it missed the refractive index measured below the gap by 3% on average, while Abbe numbers were about a quarter too high, and absorption near the edge was often only half the measured."}, "notes": ["Local fields would lower the index and the absorption most for light polarised perpendicular to its chains.", "The onsets share the error of HSE06's gap. In our tests on 19 crystals other than halides to which it gave over 6 eV, HSE06 missed the measured gap, mostly an edge of absorption, by 0.65 eV on average, and was usually too narrow.", "The remaining notes are on the crystal's structure and ground state.", "The gap in r²SCAN+rVV10 is typically 20 to 30% too narrow, by our tests."], "structure": {"cell": {"a": 5.628, "b": 6.351, "c": 14.445, "alpha": 82.27, "beta": 84.13, "gamma": 85.4}, "sites": [["Ca", "2i", 0.1888, 0.391, 0.3956], ["Al", "2i", 0.0553, 0.305, 0.7986], ["Al", "2i", 0.4472, 0.6971, 0.2015], ["H", "2i", 0.0976, -0.0049, 0.3114], ["H", "2i", 0.1287, 0.9089, 0.6315], ["H", "2i", 0.0931, 0.827, 0.4492], ["H", "2i", 0.1491, 0.2523, 0.0396], ["H", "2i", 0.1832, 0.0139, 0.1688], ["H", "2i", 0.2188, 0.3911, 0.1804], ["H", "2i", 0.2637, 0.577, 0.8634], ["H", "2i", 0.3028, -0.0047, 0.8612], ["H", "2i", 0.3161, 0.712, 0.4929], ["H", "2i", 0.3653, 0.6941, 0.7196], ["H", "2i", 0.4107, 0.232, 0.071], ["H", "2i", 0.435, 0.9244, 0.7084], ["C", "2i", 0.2414, 0.7393, 0.0272], ["C", "2i", 0.3456, 0.3263, 0.62], ["O", "2i", 0.0274, 0.7259, 0.0693], ["O", "2i", 0.0449, 0.0637, 0.3692], ["O", "2i", 0.1337, 0.3493, 0.6629], ["O", "2i", 0.1428, 0.6992, 0.4911], ["O", "2i", 0.1731, 0.8874, 0.2171], ["O", "2i", 0.2068, 0.4962, 0.2255], ["O", "2i", 0.2402, 0.23, 0.0947], ["O", "2i", 0.2719, 0.7646, 0.9382], ["O", "2i", 0.2834, 0.5013, 0.8078], ["O", "2i", 0.3191, 0.1043, 0.8065], ["O", "2i", 0.3764, 0.2932, 0.5353], ["O", "2i", 0.4265, 0.727, 0.0736], ["O", "2i", 0.4315, 0.8067, 0.6714], ["O", "2i", 0.469, 0.6595, 0.3347]], "relaxed_in": "r²SCAN+rVV10", "starting_structure": "a measured one from the Crystallography Open Database"}, "values": {"refractive_index_at_long_wavelengths": 1.56, "electronic_permittivity": 2.44, "refractive_index_at_589_nm": 1.57, "refractive_index_at_589_nm_by_polarisation": {"perpendicular to the ac plane": 1.51, "at 6° from a": 1.59, "nearly perpendicular to the ab plane": 1.61}, "birefringence_at_long_wavelengths": 0.092, "birefringence_at_589_nm": 0.097, "abbe_number": 80, "onset_of_direct_absorption_at_1_per_μm_eV": 7.92, "onset_above_band_gap_eV": 0.66, "onset_of_direct_absorption_at_10_per_μm_eV": 8.57, "direct_absorption_at_589_nm_per_μm": 0, "efficiency_of_an_ideal_solar_cell_0.5_μm_thick_by_direct_absorption_percent": 0.0}, "ground_state": {"method": "r²SCAN+rVV10", "program": "dft", "energy_above_hull_meV_per_atom": 0, "magnetic_order": "none"}, "notes_on_the_results": {"notes": ["Every transition is moved up by 1.36 eV, which makes the least direct gap 7.26 eV, as in HSE06. That is also its band gap.", "The transition across r²SCAN+rVV10's least direct gap, at Γ, is forbidden or nearly so: its Kane energy 2|p|²/m is under 0.01 eV. The first transition at that point whose mean Kane energy is 1 eV or more lies 0.93 eV higher.", "Direct absorption that is under 1 per μm, but can still matter in a thick piece, begins at the least direct gap of 7.26 eV.", "Some polarisation reaches 1 per μm at 7.90 eV, and at 8.02 eV all of them do, a spread of 0.11 eV. The first polarisation lies at 38° from a and the last at 33° from b, 89° apart.", "Up to 14 eV, the mean ε₂, smoothed by 0.1 eV, has a peak of 3.7 at 9.0 eV.", "The remaining notes are on the crystal's structure and ground state.", "Its volume ends 6% smaller than in the measured structure from which it began. The calculation leaves out thermal and zero-point expansion."]}, "run_times": {"this_property": ["HSE06 single point with band energies (62 atoms, 12 k-points, bands at 6 k-points): 34 s on 16 vCPUs (Intel Xeon).", "r²SCAN+rVV10 single point with independent-particle optics (62 atoms, 36 k-points, 272 bands, k·p interpolation between the k-points): 61 s on 16 vCPUs (Intel Xeon).", "r²SCAN+rVV10 single point with independent-particle optics (62 atoms, 36 k-points, 1 k-point for the optics, 110 empty bands): 35 s on 16 vCPUs (Intel Xeon).", "Together these used 35 vCPU-minutes."]}}